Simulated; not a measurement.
{"formula": "C30H28N2O14Zn3", "space_group": "P-1", "property": "band gap", "method": {"name": "HSE06, without phonons or spin–orbit coupling, but for the values that name the coupling", "program": "dft", "known_error": "In our tests on 150 semiconductors to which it gave 1 to 4 eV, HSE06 missed the measured gap by 0.3 eV on average, and was up to about 1 eV too narrow in ionic ones."}, "notes": ["Coordinates of k are in the reciprocal axes of the conventional cell."], "values": {"band_gap_eV": 3.52, "gap_type": "direct", "valence_top_at": "Γ", "conduction_bottom_at": "Γ", "least_direct_gap_eV": 3.52, "band_gap_with_spin_orbit_eV": 3.52}, "structure": {"cell": {"a": 8.074, "b": 9.762, "c": 11.352, "alpha": 107.94, "beta": 91.18, "gamma": 114.52}, "sites": [["N", "2i", 0.1783, 0.6035, 0.1887], ["H", "2i", 0.0592, 0.4674, 0.3007], ["H", "2i", 0.0961, 0.4621, 0.7963], ["H", "2i", 0.135, 0.3124, 0.9305], ["H", "2i", 0.1666, 0.947, 0.3235], ["H", "2i", 0.1836, 0.4025, 0.5517], ["H", "2i", 0.2149, 0.4121, 0.213], ["H", "2i", 0.2574, 0.9319, 0.5297], ["H", "2i", 0.3021, 0.5909, 0.3474], ["H", "2i", 0.2635, 0.228, 0.374], ["H", "2i", 0.2933, 0.18, 0.1495], ["H", "2i", 0.3642, 0.1927, 0.0294], ["H", "2i", 0.3966, 0.2808, 0.8837], ["H", "2i", 0.44, 0.2831, 0.7332], ["H", "2i", 0.4689, 0.5343, 0.1379], ["Zn", "1a", 0, 0, 0], ["Zn", "2i", 0.3556, 0.9069, 0.8753], ["C", "2i", -0.0033, 0.6884, 0.0901], ["C", "2i", 0.0158, 0.606, 0.1635], ["C", "2i", 0.0518, 0.993, 0.6149], ["C", "2i", 0.0933, 0.9681, 0.4009], ["C", "2i", 0.1056, 0.9818, 0.7374], ["C", "2i", 0.1449, 0.9613, 0.5153], ["C", "2i", 0.1483, 0.7746, 0.0422], ["C", "2i", 0.1899, 0.5128, 0.2678], ["C", "2i", 0.3194, 0.7701, 0.0693], ["C", "2i", 0.3303, 0.6804, 0.1409], ["C", "2i", 0.3217, 0.4442, 0.5289], ["C", "2i", 0.3657, 0.3471, 0.4303], ["C", "2i", 0.4123, 0.7067, 0.7037], ["C", "2i", 0.4565, 0.5983, 0.5989], ["C", "2i", 0.5003, 0.3387, 0.8331], ["O", "2i", 0.0008, 0.9883, 0.8176], ["O", "2i", 0.141, 0.8564, 0.9724], ["O", "2i", 0.2524, 0.9675, 0.7502], ["O", "2i", 0.2638, 0.2013, 0.0749], ["O", "2i", 0.2559, 0.6573, 0.7355], ["O", "2i", 0.4609, 0.8516, 0.0211], ["O", "2i", 0.4633, 0.1502, 0.2399]], "relaxed_in": "r²SCAN+rVV10", "starting_structure": "a measured one from the Crystallography Open Database"}, "ground_state": {"method": "r²SCAN+rVV10", "program": "dft", "energy_above_hull_meV_per_atom": 156, "band_gap_eV": 2.65, "magnetic_order": "none"}, "notes_on_the_results": {"notes": ["The conduction bands are as low at the zone-boundary point k = (0, 0, 0.5), to within 0.01 eV.", "Spin–orbit coupling doesn't change the gap in r²SCAN on this structure, and so is taken not to change HSE06's."]}, "run_times": {"this_property": ["HSE06 single point with band energies (77 atoms, 12 k-points, bands at 6 k-points): 36 s on 32 vCPUs (AMD EPYC).", "r²SCAN single point, 2 runs (77 atoms): 10 s (18 k-points) and 23 s (60 k-points) on 16 vCPUs (AMD EPYC).", "r²SCAN single point with band energies, 2 runs (77 atoms, 18 k-points): 17 s (bands at 17 k-points) and 33 s (bands at 69 k-points) on 16 vCPUs (AMD EPYC).", "r²SCAN+SOC single point with band energies (77 atoms, 18 k-points, with a search for the band edges over many further k-points): 45 s on 16 vCPUs (AMD EPYC).", "Together these used 53 vCPU-minutes.", "Of these, the runs added for a study of the band edges with spin–orbit coupling (methods run: r²SCAN, r²SCAN+SOC) used 34 vCPU-minutes.", "A calculation may also rest on runs that weren't added for it."]}}